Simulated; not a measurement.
{"material": "CuZn(110) on LiYF₄(101) (scheelite structure)", "family": "metal films on oxides and halides", "design": {"metal": "CuZn(110)", "substrate": "LiYF4(101)"}, "interface": "CuZn(110) on LiYF₄(101) (scheelite structure)", "metal_structure": "caesium chloride", "model": "A clean film on a clean face, at 0 K. It is strained to a common cell with at least six of its atoms to a layer, and never to a smaller one or a multiple of that, even where the two lattices match, so it usually meets the face at many different sites. The work of adhesion is the work to part them, or twice the metal's surface energy if that is less. The contact angle follows from it by the Young–Dupré equation.", "method": "r²SCAN+rVV10 with PAW at 450 eV, in the DFT code. The learned potential PET-MAD searched for the face's reconstruction and the film's placing, and DFT relaxed the lowest that it found, with the ceramic's lower half held and the film's outer layers rigid. There is no dipole correction. Each material's crystal and surface energy, and an insulator's band edges, were calculated once beforehand, and aren't among this design's timed runs.", "check_against_measurements": {"summary": "The work of adhesion was compared with published wetting, mostly read at second hand (Harding 1970, Ogino 1973, Li 1992, Gladkikh 2015, and others). Nearly all is of liquid drops, whose works were divided by 0.78, the median ratio of the liquids' measured tensions to the calculated surface energies. On 46 pairs, changes were 0.73 J/m² off, against 0.84 for predicting none, but changes of substrate alone were no better than predicting none, and Fe, Co and Ni on silica came out about 1 J/m² too low. So the least change is supported only for a change of metal. A single contact angle, fitted to all pairs, does better, at 0.60. Pairs that reacted in the laboratory were left out, though some are allowed here, such as Ti on MgO. The angle was not scored, and the height and the barrier are unchecked. Three pairs that were found later, on Y₂O₃ and BaTiO₃, were missed by 0.4 to 0.6 J/m², and leave those figures nearly as they are. Only 16 of the listed crystals were compared, so the rest are unchecked, as are films of Sb, Bi and compounds.", "properties": {"work of adhesion": {"bar": "missed, with an error in a change of 0.73 J/m² where at most 0.45 was allowed, and 73% of signs right where 80% were needed", "least_change_taken_as_resolved": "0.8 J/m²"}}, "failed": {"a work of adhesion's change between two substrates": "an error in a change of 0.68 J/m², against a bar of 0.45 and 0.60 for predicting no change"}}, "warnings": ["The film is perfectly ordered, and none of its elements is let gather at a face. Its contact angle is only formal."], "work_of_adhesion_J_per_m2": 0.42, "work_to_part_J_per_m2": 0.42, "work_to_part_before_sides_relax_J_per_m2": 0.52, "work_to_part_by_PET_MAD_J_per_m2": 0.27, "given_back_as_sides_relax_J_per_m2": {"film": 0.03, "ceramic": 0.07}, "contact_angle_degrees": 138, "metal_surface_energy_J_per_m2": 1.61, "ceramic_surface_energy_mean_of_both_faces_J_per_m2": 0.81, "first_layer_above_highest_ceramic_atom_angstrom": 2.24, "first_layer_to_nearest_ceramic_atom": {"Cu–F": {"least_angstrom": 2.97, "mean_angstrom": 3.33, "film_atoms": 8, "film_atoms_near_the_least": 4, "near_means_within_angstrom": 0.35}, "Cu–Li": {"least_angstrom": 2.85, "mean_angstrom": 3.55, "film_atoms": 8, "film_atoms_near_the_least": 3, "near_means_within_angstrom": 0.35}, "Cu–Y": {"least_angstrom": 3.91, "mean_angstrom": 4.58, "film_atoms": 8, "film_atoms_near_the_least": 2, "near_means_within_angstrom": 0.35}, "Zn–F": {"least_angstrom": 2.07, "mean_angstrom": 2.83, "film_atoms": 8, "film_atoms_near_the_least": 3, "near_means_within_angstrom": 0.35}, "Zn–Li": {"least_angstrom": 2.86, "mean_angstrom": 3.25, "film_atoms": 8, "film_atoms_near_the_least": 4, "near_means_within_angstrom": 0.35}, "Zn–Y": {"least_angstrom": 3.77, "mean_angstrom": 4.09, "film_atoms": 8, "film_atoms_near_the_least": 5, "near_means_within_angstrom": 0.35}}, "in_the_top_angstrom_of_a_cell_of_the_bare_face": "2 F and 1 Li", "area_angstrom2": 91.4, "film_principal_strains": [0.0203, -0.0631], "angle_as_laid_between_film_shortest_in_plane_bond_and_face_shortest_repeat_degrees": 37.6, "k_mesh": [3, 3, 1], "electron_barrier_with_HSE06_edges_eV": 4.09, "ceramic_HSE06_gap_on_its_mesh_eV": 10.41, "barrier_range_over_the_middle_atoms_eV": 0.44, "barrier_definition": "The bulk's HSE06 conduction edge, lined up on the electrostatic potential at the slab's middle atoms, less the slab's r²SCAN+rVV10 Fermi level. The range is the span of those atoms' line-ups. That span is between single sites of a thin, relaxed slab, and isn't the mean's error. In 173 test designs the innermost atoms alone moved the mean by at most about 0.25 eV.", "bulk_HSE06_and_r2SCAN_edges_seconds_on_16_CPUs": 134, "crystals": ["LiYF₄ is indexed in I41/a, with a = 5.135 Å, c = 10.692 Å, as DFT relaxed it. It started from the Crystallography Open Database's entry 2001129, which PET-MAD relaxed first.", "CuZn is indexed in Pm-3m, with a = 2.906 Å, as DFT relaxed it. It started from the Crystallography Open Database's entry 9008814, which PET-MAD relaxed first."], "structure_relaxed_by_PET_MAD": {"cell_angstrom": [[2.383, -9.424, 0.0], [8.502, 4.712, 0.0], [0.0, 0.0, 28.293]], "elements": ["F", "F", "F", "Li", "Li", "Li", "F", "F", "F", "F", "F", "F", "F", "F", "F", "Y", "Y", "Y", "Y", "Y", "Y", "F", "F", "F", "F", "F", "F", "F", "F", "F", "Li", "Li", "Li", "F", "F", "F", "F", "F", "F", "Li", "Li", "Li", "F", "F", "F", "F", "F", "F", "F", "F", "F", "Y", "Y", "Y", "Y", "Y", "Y", "F", "F", "F", "F", "F", "F", "F", "F", "F", "Li", "Li", "Li", "F", "F", "F", "Zn", "Zn", "Zn", "Zn", "Zn", "Zn", "Zn", "Zn", "Cu", "Cu", "Cu", "Cu", "Cu", "Cu", "Cu", "Cu", "Zn", "Zn", "Zn", "Zn", "Zn", "Zn", "Zn", "Zn", "Cu", "Cu", "Cu", "Cu", "Cu", "Cu", "Cu", "Cu", "Zn", "Zn", "Zn", "Zn", "Zn", "Zn", "Zn", "Zn", "Cu", "Cu", "Cu", "Cu", "Cu", "Cu", "Cu", "Cu", "Zn", "Zn", "Zn", "Zn", "Zn", "Zn", "Zn", "Zn", "Cu", "Cu", "Cu", "Cu", "Cu", "Cu", "Cu", "Cu"], "positions_angstrom": [[5.52, -1.295, 5.5], [7.56, 3.417, 5.5], [3.481, -6.007, 5.5], [0.562, -0.539, 6.134], [4.984, -5.251, 6.134], [7.024, -0.539, 6.134], [1.523, -4.391, 6.428], [3.562, 0.321, 6.428], [7.985, -4.391, 6.428], [1.841, -1.735, 6.702], [6.264, -6.447, 6.702], [8.303, -1.735, 6.702], [7.397, 1.091, 6.956], [3.317, -8.333, 6.956], [5.357, -3.621, 6.956], [4.087, -1.708, 7.017], [6.127, 3.004, 7.017], [2.048, -6.42, 7.017], [0.843, -3.192, 8.127], [2.883, 1.52, 8.127], [7.305, -3.192, 8.127], [8.046, 3.411, 8.118], [3.966, -6.012, 8.118], [6.006, -1.301, 8.118], [3.114, -3.22, 8.408], [5.154, 1.492, 8.408], [9.576, -3.22, 8.408], [3.419, -0.545, 8.845], [7.841, -5.257, 8.845], [1.379, -5.257, 8.845], [4.08, -4.564, 9.305], [6.119, 0.148, 9.305], [10.542, -4.564, 9.305], [7.74, 1.01, 9.685], [3.661, -8.414, 9.685], [5.701, -3.702, 9.685], [1.286, -2.193, 10.129], [5.682, -6.864, 10.141], [7.742, -2.126, 10.132], [2.91, -1.333, 10.441], [7.321, -6.033, 10.451], [9.416, -1.374, 10.445], [5.632, -0.594, 10.966], [7.696, 4.09, 11.015], [3.525, -5.348, 10.919], [3.901, -2.632, 11.367], [5.894, 2.098, 11.444], [10.277, -2.703, 11.456], [9.478, 0.09, 11.683], [3.044, 0.156, 11.584], [7.516, -4.52, 11.585], [8.179, 1.988, 11.648], [4.063, -7.436, 11.658], [6.178, -2.68, 11.66], [2.918, -4.139, 12.692], [4.909, 0.539, 12.746], [9.321, -4.249, 12.84], [1.619, -2.286, 12.81], [5.959, -7.063, 12.904], [8.06, -2.365, 13.026], [7.176, 0.536, 13.057], [3.072, -8.832, 13.154], [5.148, -4.143, 13.039], [5.475, -1.47, 13.428], [7.601, 3.173, 13.468], [3.434, -6.144, 13.384], [1.654, -0.793, 13.882], [5.972, -5.533, 13.895], [8.386, -0.662, 13.777], [1.455, -4.468, 14.32], [3.323, -0.041, 14.191], [7.717, -5.005, 14.232], [8.67, -2.334, 16.502], [10.061, -6.955, 16.172], [11.807, -3.338, 16.259], [12.947, -0.011, 16.45], [12.589, -8.183, 16.226], [14.303, -4.628, 16.248], [7.56, -5.654, 16.261], [8.358, -10.543, 16.088], [6.467, -3.414, 16.751], [7.944, -8.127, 16.65], [9.762, -4.559, 16.709], [10.808, -1.166, 16.758], [10.39, -9.353, 16.72], [12.151, -5.793, 16.714], [13.976, -2.214, 16.698], [14.752, -7.059, 16.705], [8.126, -3.98, 18.63], [9.194, -8.723, 18.77], [10.848, -5.237, 18.782], [12.394, -1.64, 18.673], [11.806, -10.011, 18.705], [13.48, -6.387, 18.745], [15.112, -2.895, 18.751], [16.061, -7.667, 18.765], [9.632, -11.12, 18.599], [8.705, -6.344, 18.483], [10.293, -2.868, 18.631], [13.883, -8.786, 18.517], [11.357, -7.618, 18.51], [12.96, -4.013, 18.507], [14.562, -0.518, 18.568], [15.636, -5.272, 18.398], [8.809, -2.286, 20.738], [10.0, -6.998, 20.738], [11.53, -3.464, 20.738], [13.06, 0.07, 20.738], [12.722, -8.176, 20.738], [14.251, -4.642, 20.738], [7.279, -5.82, 20.738], [8.47, -10.532, 20.738], [6.683, -3.464, 20.738], [7.875, -8.176, 20.738], [9.405, -4.642, 20.738], [10.934, -1.108, 20.738], [10.596, -9.354, 20.738], [12.126, -5.82, 20.738], [13.656, -2.286, 20.738], [14.847, -6.998, 20.738], [8.044, -4.053, 22.793], [9.235, -8.765, 22.793], [10.765, -5.231, 22.793], [12.295, -1.697, 22.793], [11.957, -9.943, 22.793], [13.486, -6.409, 22.793], [15.016, -2.875, 22.793], [16.208, -7.587, 22.793], [9.831, -11.121, 22.793], [8.64, -6.409, 22.793], [10.17, -2.875, 22.793], [14.082, -8.765, 22.793], [11.361, -7.587, 22.793], [12.891, -4.053, 22.793], [14.42, -0.519, 22.793], [15.612, -5.231, 22.793]]}, "structure_relaxed_by_DFT": {"cell_angstrom": [[2.383, -9.424, 0.0], [8.502, 4.712, 0.0], [0.0, 0.0, 28.293]], "elements": ["F", "F", "F", "Li", "Li", "Li", "F", "F", "F", "F", "F", "F", "F", "F", "F", "Y", "Y", "Y", "Y", "Y", "Y", "F", "F", "F", "F", "F", "F", "F", "F", "F", "Li", "Li", "Li", "F", "F", "F", "F", "F", "F", "Li", "Li", "Li", "F", "F", "F", "F", "F", "F", "F", "F", "F", "Y", "Y", "Y", "Y", "Y", "Y", "F", "F", "F", "F", "F", "F", "F", "F", "F", "Li", "Li", "Li", "F", "F", "F", "Zn", "Zn", "Zn", "Zn", "Zn", "Zn", "Zn", "Zn", "Cu", "Cu", "Cu", "Cu", "Cu", "Cu", "Cu", "Cu", "Zn", "Zn", "Zn", "Zn", "Zn", "Zn", "Zn", "Zn", "Cu", "Cu", "Cu", "Cu", "Cu", "Cu", "Cu", "Cu", "Zn", "Zn", "Zn", "Zn", "Zn", "Zn", "Zn", "Zn", "Cu", "Cu", "Cu", "Cu", "Cu", "Cu", "Cu", "Cu", "Zn", "Zn", "Zn", "Zn", "Zn", "Zn", "Zn", "Zn", "Cu", "Cu", "Cu", "Cu", "Cu", "Cu", "Cu", "Cu"], "positions_angstrom": [[5.52, -1.295, 5.5], [7.56, 3.417, 5.5], [3.481, -6.007, 5.5], [0.562, -0.539, 6.134], [4.984, -5.251, 6.134], [7.024, -0.539, 6.134], [1.523, -4.391, 6.428], [3.562, 0.321, 6.428], [7.985, -4.391, 6.428], [1.841, -1.735, 6.702], [6.264, -6.447, 6.702], [8.303, -1.735, 6.702], [7.397, 1.091, 6.956], [3.317, -8.333, 6.956], [5.357, -3.621, 6.956], [4.087, -1.708, 7.017], [6.127, 3.004, 7.017], [2.048, -6.42, 7.017], [0.843, -3.192, 8.127], [2.883, 1.52, 8.127], [7.305, -3.192, 8.127], [8.046, 3.411, 8.118], [3.966, -6.012, 8.118], [6.006, -1.301, 8.118], [3.114, -3.22, 8.408], [5.154, 1.492, 8.408], [9.576, -3.22, 8.408], [3.419, -0.545, 8.845], [7.841, -5.257, 8.845], [1.379, -5.257, 8.845], [4.08, -4.564, 9.305], [6.119, 0.148, 9.305], [10.542, -4.564, 9.305], [7.74, 1.01, 9.685], [3.661, -8.414, 9.685], [5.701, -3.702, 9.685], [1.275, -2.163, 10.095], [5.682, -6.851, 10.11], [7.741, -2.12, 10.106], [2.907, -1.325, 10.455], [7.324, -6.03, 10.466], [9.412, -1.36, 10.458], [5.634, -0.588, 10.952], [7.684, 4.091, 10.991], [3.537, -5.348, 10.911], [3.898, -2.637, 11.344], [5.896, 2.095, 11.437], [10.281, -2.695, 11.438], [9.518, 0.136, 11.614], [3.073, 0.184, 11.554], [7.529, -4.5, 11.56], [8.189, 1.997, 11.648], [4.072, -7.425, 11.656], [6.18, -2.669, 11.656], [2.918, -4.13, 12.692], [4.917, 0.545, 12.755], [9.328, -4.234, 12.828], [1.633, -2.256, 12.771], [5.968, -7.042, 12.871], [8.062, -2.346, 12.996], [7.191, 0.521, 13.026], [3.083, -8.848, 13.098], [5.157, -4.156, 12.996], [5.456, -1.478, 13.382], [7.607, 3.186, 13.434], [3.429, -6.143, 13.366], [1.634, -0.796, 13.9], [5.976, -5.524, 13.889], [8.315, -0.679, 13.898], [1.415, -4.45, 14.265], [3.308, -0.033, 14.164], [7.717, -4.991, 14.19], [8.633, -2.355, 16.489], [10.068, -6.964, 16.247], [11.842, -3.314, 16.311], [12.907, -0.027, 16.458], [12.582, -8.175, 16.197], [14.319, -4.626, 16.231], [7.616, -5.664, 16.229], [8.37, -10.555, 16.238], [6.452, -3.476, 16.739], [7.942, -8.128, 16.654], [9.788, -4.539, 16.695], [10.744, -1.159, 16.737], [10.43, -9.368, 16.732], [12.166, -5.784, 16.714], [14.027, -2.196, 16.678], [14.735, -7.063, 16.685], [8.138, -3.979, 18.609], [9.19, -8.733, 18.755], [10.851, -5.243, 18.771], [12.402, -1.639, 18.636], [11.79, -10.034, 18.713], [13.471, -6.401, 18.739], [15.111, -2.89, 18.75], [16.038, -7.68, 18.741], [9.608, -11.134, 18.582], [8.705, -6.349, 18.484], [10.31, -2.874, 18.614], [13.857, -8.796, 18.508], [11.356, -7.628, 18.507], [12.973, -4.02, 18.514], [14.57, -0.52, 18.572], [15.606, -5.269, 18.436], [8.809, -2.287, 20.729], [10.0, -6.999, 20.729], [11.53, -3.465, 20.729], [13.06, 0.069, 20.729], [12.722, -8.177, 20.729], [14.252, -4.643, 20.729], [7.279, -5.821, 20.729], [8.471, -10.533, 20.729], [6.684, -3.465, 20.729], [7.875, -8.177, 20.729], [9.405, -4.643, 20.729], [10.934, -1.109, 20.729], [10.596, -9.355, 20.729], [12.126, -5.821, 20.729], [13.656, -2.287, 20.729], [14.847, -6.999, 20.729], [8.044, -4.054, 22.784], [9.236, -8.766, 22.784], [10.765, -5.232, 22.784], [12.295, -1.698, 22.784], [11.957, -9.944, 22.784], [13.487, -6.41, 22.784], [15.016, -2.876, 22.784], [16.208, -7.588, 22.784], [9.831, -11.122, 22.784], [8.64, -6.41, 22.784], [10.17, -2.876, 22.784], [14.082, -8.766, 22.784], [11.361, -7.588, 22.784], [12.891, -4.054, 22.784], [14.421, -0.52, 22.784], [15.612, -5.232, 22.784]]}, "run_times": ["search of a film's placings with PET-MAD (136 atoms): 188 s on 16 vCPUs (AMD EPYC).", "r²SCAN+rVV10 relaxation of a slab, 5 runs (64 to 136 atoms): 49 to 237 s each on 16 vCPUs (AMD EPYC, Intel Xeon).", "r²SCAN+rVV10 levels of a slab (136 atoms): 98 s on 16 vCPUs (AMD EPYC)."]}